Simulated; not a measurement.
{"formula": "Ti6InGa", "space_group": "P-6m2", "property": "magnetic ground state among collinear orders", "method": {"name": "r²SCAN", "program": "dft", "known_error": "On metals with no moment on V to Ni or in an f shell in our tests, it told rightly whether a magnet has a net moment or is an antiferromagnet in 4 of 7, gave moments to 7 of 18 that have no magnetic order, and made weak magnets' moments several times too large. Its competing phases and elements may have used any of our builds. Put on one zero, their energies agreed within 0.13 meV per atom in nine of ten, but about one magnetic run in fifty ended in another state."}, "notes": ["The moments are spins alone, and a site's is that within a sphere whose radius is about 0.4 of its atom's shortest bond.", "A label such as Ti1 counts that element's sites, in the structure's order.", "The polarisation is averaged over about 0.1 eV."], "caution": "Some of these results are doubtful; see the notes after them.", "values": {"magnetic_order": "ferrimagnetic", "kind_of_order_is_decided_in_this_method": true, "net_moment_μB_per_formula_unit": 0.03, "magnetisation_T": 0.002, "site_moments_μB": {"Ti1": -0.4, "Ti2": 0.42}, "spin_polarisation_at_fermi_level_percent": 2, "list_of_orders": [{"order": "the ground state's order (spins opposed in all of the Ti1–Ti2 pairs at 2.90 Å and none of the Ti1–Ti1 pairs at 2.96 Å)", "energy_meV_per_magnetic_atom": -6.3}, {"order": "spins opposed in all of the Ti1–Ti2 pairs at 2.90 Å and 2/3 of the Ti1–Ti1 pairs at 2.96 Å (0.2 to 0.6 μB on only 2/3 of the Ti)", "energy_meV_per_magnetic_atom": -1.6}, {"order": "no moments", "energy_meV_per_magnetic_atom": 0}]}, "structure": {"cell": {"a": 5.799, "c": 4.728}, "sites": [["Ti", "3j", 0.4967, 0.5033, 0], ["Ti", "3k", 0.8326, 0.1674, 0.5], ["In", "1a", 0, 0, 0], ["Ga", "1d", "1/3", "2/3", 0.5]], "relaxed_in": "r²SCAN", "starting_structure": "a calculated one from the Open Quantum Materials Database"}, "ground_state": {"method": "r²SCAN", "program": "dft", "energy_above_hull_meV_per_atom": 24}, "notes_on_the_results": {"notes": ["By their coarse meshes of k-points, the list's energies can be several meV off.", "Its opposed Ti moments are equal, as in an antiferromagnet, and it counts as ferrimagnetic only because no symmetry relates their sites. Spins are parallel out to 2.89 Å, and opposed in all of the Ti1–Ti2 pairs at 2.90 Å and in none of the Ti2–Ti2 pairs at 2.91 Å. Only some starts reach its moments, and DFT often gives such a metal moments that the real one lacks, so this one's may not be real.", "This is the lowest state found from nine collinear starts. The list's distances and energies, per Ti, are from rougher runs with fewer k-points, on the structure relaxed from parallel spins. With the two compared states relaxed and with the full k-points, this state lies 6.6 meV per Ti below the state without moments."]}}